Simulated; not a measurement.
{"formula": "NbTe2", "space_group": "R-3m", "property": "orbital make-up of the electronic states", "method": {"name": "r²SCAN+rVV10, with Löwdin's projections of the states", "program": "our DFT code", "known_error": "In our tests on 61 crystals, our DFT code and VASP agreed within 0.05 eV on a centre and 1 point on a share nine times in ten, but another choice of orbitals often changes a share by 10 to 60% of itself, and typically moves a centre by 0.1 eV, or by 0.3 for an early metal's d and 0.7 for a metal's p."}, "notes": ["Our DFT code projects the states on free atoms' orbitals, made orthogonal by Löwdin's method, and our own script averages over energy, so counts and shares are approximate.", "A shell's centre is the mean energy of the middle 80% of its filled states, over all its element's atoms, and its marks are the means around their 10% and 90% points. Its count includes its share of the bonds, so a formally empty shell has one too.", "Energies are from the Fermi level, and states are counted down to −17 eV. A shell may have gaps between its marks, so its centre is a mean and needn't be a level. Weight in a distant band can pull a mark far out, and the centre too.", "Densities of states are of both spins, and are converged to about 5%, except beside narrow peaks and in dips. Those at the Fermi level are averaged over about 0.1 eV, so beside a steep edge they take in its tail.", "The rest of the states lies in shells that aren't named, such as most elements' outer s, or in no orbital, as between the atoms. Most metals' empty p shells aren't projected on, so their neighbours' counts and shares take in part of that weight.", "These states are calculated without spin–orbit coupling, which would split Te 5p.", "The remaining notes are on the crystal's structure and ground state.", "r²SCAN+rVV10 can give a metal moments that are too large, or that the real one lacks, and can choose the wrong order."], "caution": "The crystal's structure or ground state is in some doubt; see the notes after the results.", "structure": {"cell": {"a": 3.711, "c": 83.002}, "sites": [["Nb", "6c", 0, 0, 0.0413], ["Nb", "6c", 0, 0, 0.4585], ["Te", "6c", 0, 0, 0.1032], ["Te", "6c", 0, 0, 0.147], ["Te", "6c", 0, 0, 0.2701], ["Te", "6c", 0, 0, 0.3138]], "relaxed_in": "r²SCAN+rVV10", "starting_structure": "a calculated one from the Alexandria database"}, "values": {"filled_shells": {"Nb 4d": {"electrons_per_atom": 4.3, "centre_eV": -2.37, "lower_mark_eV": null, "upper_mark_eV": -0.6}, "Te 5s": {"electrons_per_atom": 1.8, "centre_eV": -11.17, "lower_mark_eV": -12.1, "upper_mark_eV": -7.5}, "Te 5p": {"electrons_per_atom": 4.2, "centre_eV": -2.81, "lower_mark_eV": -4.8, "upper_mark_eV": -1.0}}, "states_at_the_fermi_level_per_eV_per_atom": 0.38, "mean_states_per_eV_per_atom_in_ranges_from_the_fermi_level": {"−1.5 to 0 eV": 0.76, "−0.3 to 0 eV": 0.29, "0 to 0.3 eV": 0.57, "0 to 1.5 eV": 0.31}, "shares_at_the_fermi_level_percent": {"Nb 4d": 65, "Te 5p": 29, "Te 5s": 2, "the rest": 5}, "states_at_the_fermi_level_per_eV_per_atom_of_its_element": {"Nb 4d": 0.73, "Te 5s": 0.009, "Te 5p": 0.16}}, "ground_state": {"method": "r²SCAN+rVV10", "program": "our DFT code", "energy_above_hull_meV_per_atom": 0, "magnetic_order": "ferrimagnetic", "kind_of_order_is_decided_in_this_method": false}, "notes_on_the_results": {"notes": ["Part of Nb 4d lies far down, among the s bands, which pull its lower mark down to −6.7 eV, so that isn't given as a value.", "Within 1.5 eV of the Fermi level the density of states, per eV and atom and averaged over about 0.1 eV, is highest (1.25) at −1.35 eV. Within 1.5 eV of the Fermi level it is lowest (0.061) at +0.95 eV.", "The remaining notes are on the crystal's structure and ground state.", "The crystal's relaxation moved far from the starting structure.", "The crystal's relaxation began in space group Cmce with 12 atoms in the primitive cell, and didn't keep that symmetry, though it ended within 0.03 Å of some that it had lacked.", "The magnetic order is undecided, since the lowest states are too close to rank with confidence. Its opposed Nb moments are equal, as in an antiferromagnet, and it counts as ferrimagnetic only because no symmetry relates their sites."]}, "run_times": {"this_property": ["Our DFT code, r²SCAN+rVV10 single point with density of states (12 atoms, 363 k-points, 1,200-point k-mesh for the density of states, spin-polarised): 14 min on 16 vCPUs (Intel Xeon)."]}}